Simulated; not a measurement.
{"formula": "VWMoMn", "space_group": "F-43m", "property": "magnetic ground state among collinear orders", "method": {"name": "r²SCAN", "program": "dft", "known_error": "On metals of V to Ni other than oxides and halides in our tests, it told rightly whether a magnet has a net moment or is an antiferromagnet in 82 of 96, made strong magnets' net moments 14% too large on average, and gave moments to 13 of 22 that have no magnetic order. Its competing phases and elements may have used any of our builds. Put on one zero, their energies agreed within 0.13 meV per atom in nine of ten, but about one magnetic run in fifty ended in another state."}, "notes": ["The moments are spins alone, and a site's is that within a sphere whose radius is about 0.4 of its atom's shortest bond.", "The values with spin–orbit coupling rest on a further run, with no atom moved and the spins started along c. All the others leave it out.", "The polarisation is averaged over about 0.1 eV.", "Moments that are too large can reverse the polarisation's sign, as they do in iron.", "In our tests r²SCAN made most magnetic metals' net moments too large, a few by over half. A weak moment can be several times too large, and even a large one may not be real."], "caution": "Some of these results are doubtful; see the notes after them.", "structure": {"cell": {"a": 6.125}, "sites": [["V", "4a", 0, 0, 0], ["W", "4b", 0.5, 0.5, 0.5], ["Mo", "4c", 0.25, 0.25, 0.25], ["Mn", "4d", 0.75, 0.75, 0.75]], "relaxed_in": "r²SCAN", "starting_structure": "a calculated one from the Alexandria database"}, "values": {"magnetic_order": "ferrimagnetic", "kind_of_order_is_decided_in_this_method": true, "net_moment_μB_per_formula_unit": 0.52, "magnetisation_T": 0.11, "site_moments_μB": {"V": -1.45, "W": -0.49, "Mo": 0.4, "Mn": 2.46}, "spin_polarisation_at_fermi_level_percent": 23, "with_spin_orbit": {"sizes_of_spin_moments_μB": {"V": 1.44, "W": 0.48, "Mo": 0.4, "Mn": 2.47}, "net_spin_moment_μB_per_formula_unit": 0.56}, "without_it_on_the_same_k_points": {"sizes_of_spin_moments_μB": {"V": 1.44, "W": 0.49, "Mo": 0.4, "Mn": 2.47}, "net_spin_moment_μB_per_formula_unit": 0.55}, "list_of_orders": [{"order": "the ground state's order (spins opposed in all of the Mn–V pairs at 2.65 Å)", "energy_meV_per_magnetic_atom": 0}, {"order": "no moments", "energy_meV_per_magnetic_atom": 103}]}, "ground_state": {"method": "r²SCAN", "program": "dft", "energy_above_hull_meV_per_atom": 105}, "notes_on_the_results": {"notes": ["By their coarse meshes of k-points, the list's energies can be several meV off.", "Spins are opposed in all of the Mn–V pairs at 2.65 Å.", "This is the lowest state found from 14 collinear starts. The list's distances and energies, per V or Mn atom, are from rougher runs with fewer k-points, on the structure relaxed from parallel spins. Some spins of a parallel start turned over by themselves, so there is no relaxed parallel state to compare with."]}}